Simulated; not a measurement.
{"formula": "ZrRh6Al5", "space_group": "Cmmm", "property": "plasma frequency and Fermi velocity", "method": {"name": "r²SCAN", "program": "The DFT code and BoltzTraP2 26.3.1", "known_error": "In our tests on 28 metals, its plasma frequencies missed the measured ones by 13% in the median and were mostly too high, most of all in the magnets Fe and FeSn, at 1.7 and 2.6 times the measured."}, "notes": ["BoltzTraP2 interpolated the bands from 10560 irreducible k-points. The sums over the Fermi surface are at 300 K, without spin–orbit coupling. The plasma frequency is Drude's, unscreened. All electrons are taken to have one mean free path λ, which isn't calculated. Correlations that make electrons heavier are left out."], "structure": {"cell": {"a": 4.227, "b": 12.687, "c": 6.278}, "sites": [["Zr", "2a", 0, 0, 0], ["Rh", "4l", 0, 0.5, 0.2632], ["Rh", "8n", 0, 0.1695, 0.2573], ["Al", "2d", 0, 0, 0.5], ["Al", "4i", 0, 0.3287, 0], ["Al", "4j", 0, 0.3344, 0.5]], "relaxed_in": "r²SCAN", "starting_structure": "a calculated one from the Alexandria database"}, "values": {"plasma_frequency_eV": 3.67, "rms_fermi_velocity_1e5_m_per_s": 4.91, "resistivity_times_mean_free_path_1e-16_ohm_m2": 19.3, "lowest_plasma_frequency_eV": 2.83, "highest_plasma_frequency_eV": 4.62, "resistivity_times_mean_free_path_along_best_axis_1e-16_ohm_m2": 11.3, "resistivity_times_mean_free_path_along_worst_axis_1e-16_ohm_m2": 34.9}, "ground_state": {"method": "r²SCAN", "program": "dft", "energy_above_hull_meV_per_atom": 28, "magnetic_order": "none"}, "notes_on_the_results": {"notes": ["The plasma frequency is 4.62 eV along c, 3.33 along a and 2.83 along b, with a root mean square of 3.67. On their own k-mesh, these sums have 0.30 states per eV and atom at the Fermi level.", "The resistivity times λ is 11.3 × 10⁻¹⁶ Ω m² along c, 26.1 along a and 34.9 along b, with a harmonic mean of 19.3."]}, "run_times": {"this_property": ["r²SCAN single point with band energies, 24 runs (12 atoms, 270 k-points): from 7 s (bands at 88 k-points) to 49 s (bands at 965 k-points) on 16 vCPUs (AMD EPYC), summing to 7.9 min.", "BoltzTraP2, band interpolation and Boltzmann transport, 4 runs (12 atoms, 6 bands): from 6 s (88 irreducible k-points) to 17 s (1,428 irreducible k-points) on 4 vCPUs (AMD EPYC), summing to 41 s.", "BoltzTraP2, band interpolation and Boltzmann transport, 2 runs (12 atoms, 6 bands): 51 s (3,860 irreducible k-points) and 8.3 min (10,560 irreducible k-points) on 32 vCPUs (Intel Xeon).", "Together these used 7.1 vCPU-hours."]}}